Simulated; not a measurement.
{"formula": "AgGaCr2O8", "space_group": "P-3", "property": "band gap under pressure", "method": {"name": "r²SCAN, from cells of slightly less and more volume with the shape and atoms relaxed, at 0 K", "program": "dft", "known_error": "In our tests of r²SCAN on nine mostly stiff crystals without moments, the gap's dE/d ln V was on average 1.0 eV from the measured one and its dE/dP 7 meV per GPa, though a soft crystal's error per GPa can be many times that."}, "notes": ["The remaining notes are on the crystal's structure and ground state.", "The gap in r²SCAN is typically 20 to 30% too narrow, by our tests."], "caution": "Some of these results are doubtful; see the notes after them.", "structure": {"cell": {"a": 5.405, "c": 6.358}, "sites": [["Ag", "1a", 0, 0, 0], ["Ga", "1b", 0, 0, 0.5], ["Cr", "2d", "1/3", "2/3", 0.2324], ["O", "2d", "1/3", "2/3", 0.9832], ["O", "6g", 0.1434, 0.33, 0.3134]], "relaxed_in": "r²SCAN", "starting_structure": "a calculated one from the Alexandria database"}, "values": {"gap_slope_with_pressure_meV_per_GPa": null, "gap_slope_with_log_volume_eV": null, "least_direct_gap_slope_with_log_volume_eV": null, "hydrostatic_bulk_modulus_GPa": 47.8}, "ground_state": {"method": "r²SCAN", "program": "dft", "energy_above_hull_meV_per_atom": 22, "band_gap_eV": 1.91, "magnetic_order": "none"}, "notes_on_the_results": {"notes": ["With 2% less and more volume (steps of 0.02 in ln V), and the shape and atoms relaxed, the pressure changes by +0.80 and −1.12 GPa, which is a bulk modulus of 47.8 GPa. Each 1% of volume changes a by 0.30% and c by 0.40%.", "The r²SCAN gap changes by +14 meV when squeezed and by +32 meV when stretched. Those make no single slope. The squeezed side alone gives a dE/d ln V of −0.68 eV and the stretched side 1.59, and neither counts as a result.", "The least direct gap changes by +12 meV when squeezed and by +36 meV when stretched. Those make no single slope. The squeezed side alone gives a dE/d ln V of −0.61 eV and the stretched side 1.78, and neither counts as a result.", "A small strain leads to a lower energy, so the structure may be unstable, and these results are for it with its symmetry kept."]}, "run_times": {"this_property": ["r²SCAN relaxation in a fixed cell, 7 runs (12 atoms, 294 k-points): from 8 s (1 step) to 20 s (8 steps) on 16 vCPUs (AMD EPYC), summing to 96 s.", "r²SCAN single point with band energies, 3 runs (12 atoms, 72 k-points): from 5 s (bands at 51 k-points) to 12 s (bands at 59 k-points) on 4 vCPUs (AMD EPYC), summing to 22 s.", "Together these used 27 vCPU-minutes."]}}